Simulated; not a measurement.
{"formula": "AuBi2", "space_group": "P-3m1", "property": "Bader charges", "method": {"name": "r²SCAN+rVV10, with Bader's analysis of the density", "program": "our DFT code", "known_error": "In our tests on over 100 crystals, our DFT code's and VASP's mean charges of an element differed by 0.01 e in the median, and by about 0.3 e at most, in perchlorates, where our DFT code's match a calculation with all the electrons."}, "notes": ["A Bader charge is not an oxidation state: in a salt it's usually smaller, and in an alloy it also counts how the atoms share the space.", "Our own script averages the atoms' charges, and gives any maximum of the density on a bond between two like atoms of a non-metal or metalloid to those atoms.", "Electrons between the atoms, as in an electride, count as an atom's unless the density has a maximum there.", "The values leave out spin–orbit coupling."], "structure": {"cell": {"a": 4.264, "c": 5.301}, "sites": [["Au", "1a", 0, 0, 0], ["Bi", "2d", "1/3", "2/3", 0.2732]], "relaxed_in": "r²SCAN+rVV10", "starting_structure": "a calculated one from the Alexandria database"}, "values": {"mean_charges_e": {"Au": -0.71, "Bi": 0.36}, "mean_basin_volumes_Å3": {"Au": 25.3, "Bi": 29.1}}, "ground_state": {"method": "r²SCAN+rVV10", "program": "our DFT code", "energy_above_hull_meV_per_atom": 11, "magnetic_order": "none"}, "notes_on_the_results": {"notes": ["The remaining notes are on the crystal's structure and ground state.", "Another structure of this formula, one built by analogy with a form of AuSb₂, in space group Pa-3, lies 11 meV per atom below the crystal."]}, "run_times": {"this_property": ["Our DFT code, r²SCAN+rVV10 single point with Bader charges (3 atoms, 3,159 k-points): 49 s on 4 vCPUs (Intel Xeon)."]}}